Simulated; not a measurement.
{"formula": "Li4Cr2(HPO4)3(PO4)", "space_group": "P1", "property": "electric field gradients and quadrupole couplings", "method": {"name": "r²SCAN+U (U = 1 eV on Cr)", "program": "dft", "known_error": "In our tests on 74 crystals, none a known magnet or with a U, 83 quadrupole couplings lay typically 10% from the measured ones, but small ones can be far off, and in four salts with nearly degenerate d orbitals Fe's Mössbauer splittings were mostly 1.6 to 3 times too large."}, "notes": ["The gradients are for atoms at rest. Vzz is the tensor's principal value of largest size. A coupling is the size of eQVzz/h, for the isotope's tabulated quadrupole moment Q (Stone, IAEA, INDC(NDS)-0833, 2021). A site's number counts its element's sites in the structure's order.", "The gradients are those of the magnetic state, whose order, uneven filling of the orbitals or slight distortion can give a site a gradient or an asymmetry that the structure's symmetry forbids. Where it makes a site's atoms differ, the largest is given. An NQR line leaves out the hyperfine field of that order, which would split it.", "Our tests had no ²H. Where water or a CH₃, NH₃ or NH₄ group turns, a measured coupling is an average, and can be far smaller.", "The remaining notes are on the crystal's structure and ground state.", "In our tests on oxides, the gap in r²SCAN with a U missed measured ones by 0.5 eV on average, and was about as often too wide as too narrow.", "r²SCAN+U can choose the wrong magnetic order, or give one to a crystal that really has none."], "caution": "Some of these results are doubtful; see the notes after them.", "structure": {"cell": {"a": 4.902, "b": 7.535, "c": 8.223, "alpha": 88.15, "beta": 87.83, "gamma": 74.47}, "sites": [["Li", "1a", 0, 0, 0], ["Li", "1a", 0.2248, 0.6721, 0.2588], ["Li", "1a", 0.5643, 0.5191, 0.7719], ["Li", "1a", 0.7198, 0.1577, 0.4908], ["Cr", "1a", 0.1178, 0.8314, 0.6336], ["Cr", "1a", 0.6192, 0.3361, 0.1326], ["H", "1a", 0.057, 0.3302, 0.5719], ["H", "1a", 0.2361, 0.3976, 0.7563], ["H", "1a", 0.5782, 0.855, 0.1431], ["P", "1a", 0.2441, 0.0751, 0.2838], ["P", "1a", 0.4953, 0.1014, 0.8037], ["P", "1a", 0.7372, 0.5675, 0.4592], ["P", "1a", 0.9984, 0.5968, 0.9851], ["O", "1a", 0.1264, 0.6123, 0.8115], ["O", "1a", 0.1252, 0.0298, 0.448], ["O", "1a", 0.2346, 0.4884, 0.0959], ["O", "1a", 0.2759, -0.0016, 0.838], ["O", "1a", 0.3594, 0.2885, 0.699], ["O", "1a", 0.3828, 0.8847, 0.1994], ["O", "1a", 0.4702, 0.18, 0.3008], ["O", "1a", 0.5059, 0.6711, 0.576], ["O", "1a", 0.6136, 0.5143, 0.306], ["O", "1a", 0.6137, 0.162, 0.9563], ["O", "1a", 0.7304, 0.0035, 0.6864], ["O", "1a", 0.7716, 0.4893, 0.9687], ["O", "1a", 0.852, 0.3756, 0.5608], ["O", "1a", 0.8745, 0.7855, 0.0581], ["O", "1a", 0.9727, 0.6575, 0.4302], ["O", "1a", 1.0067, 0.1755, 0.172]], "relaxed_in": "r²SCAN+U (U = 1 eV on Cr)", "starting_structure": "a calculated one from the Materials Project"}, "values": {"sites": {"Li1": {"Vzz_1e21_V_per_m2": -0.162, "asymmetry": 0.88, "Vzz_axis": "at 29° to its shortest bond (to O)", "isotope": "7Li", "quadrupole_coupling_size_MHz": 0.157, "highest_NQR_line_MHz": 0.088}, "Li2": {"Vzz_1e21_V_per_m2": -0.139, "asymmetry": 0.46, "Vzz_axis": "at 18° to its shortest bond (to O)", "isotope": "7Li", "quadrupole_coupling_size_MHz": 0.134, "highest_NQR_line_MHz": 0.069}, "Li3": {"Vzz_1e21_V_per_m2": -0.23, "asymmetry": 0.53, "Vzz_axis": "at 14° to its shortest bond (to O)", "isotope": "7Li", "quadrupole_coupling_size_MHz": 0.227, "highest_NQR_line_MHz": 0.119}, "Li4": {"Vzz_1e21_V_per_m2": -0.112, "asymmetry": 0.28, "Vzz_axis": "towards a neighbouring O", "isotope": "7Li", "quadrupole_coupling_size_MHz": 0.108, "highest_NQR_line_MHz": 0.055}, "Cr1": {"Vzz_1e21_V_per_m2": -7.37, "asymmetry": 0.63, "isotope": "53Cr", "quadrupole_coupling_size_MHz": 26.7, "highest_NQR_line_MHz": 14.2}, "Cr2": {"Vzz_1e21_V_per_m2": -0.86, "asymmetry": 0.93, "isotope": "53Cr", "quadrupole_coupling_size_MHz": 3.11, "highest_NQR_line_MHz": 1.77}, "H1": {"Vzz_1e21_V_per_m2": 3.54, "asymmetry": 0.06, "isotope": "2H", "quadrupole_coupling_size_MHz": 0.244, "highest_NQR_line_MHz": 0.187}, "H2": {"Vzz_1e21_V_per_m2": 2.7, "asymmetry": 0.06, "isotope": "2H", "quadrupole_coupling_size_MHz": 0.186, "highest_NQR_line_MHz": 0.143}, "H3": {"Vzz_1e21_V_per_m2": 2.18, "asymmetry": 0.14, "isotope": "2H", "quadrupole_coupling_size_MHz": 0.151, "highest_NQR_line_MHz": 0.118}, "P1": {"Vzz_1e21_V_per_m2": 2.81, "asymmetry": 0.58}, "P2": {"Vzz_1e21_V_per_m2": 5.11, "asymmetry": 0.62}, "P3": {"Vzz_1e21_V_per_m2": 5.04, "asymmetry": 0.6}, "P4": {"Vzz_1e21_V_per_m2": -1.77, "asymmetry": 0.29}, "O1": {"Vzz_1e21_V_per_m2": 8.3, "asymmetry": 0.47, "isotope": "17O", "quadrupole_coupling_size_MHz": 5.14, "highest_NQR_line_MHz": 1.48}, "O2": {"Vzz_1e21_V_per_m2": 9.52, "asymmetry": 0.06, "isotope": "17O", "quadrupole_coupling_size_MHz": 5.89, "highest_NQR_line_MHz": 1.77}, "O3": {"Vzz_1e21_V_per_m2": 10.7, "asymmetry": 0.2, "isotope": "17O", "quadrupole_coupling_size_MHz": 6.62, "highest_NQR_line_MHz": 1.97}, "O4": {"Vzz_1e21_V_per_m2": 8.45, "asymmetry": 0.06, "isotope": "17O", "quadrupole_coupling_size_MHz": 5.23, "highest_NQR_line_MHz": 1.57}, "O5": {"Vzz_1e21_V_per_m2": 11.7, "asymmetry": 0.8, "isotope": "17O", "quadrupole_coupling_size_MHz": 7.25, "highest_NQR_line_MHz": 1.98}, "O6": {"Vzz_1e21_V_per_m2": 11.9, "asymmetry": 0.73, "isotope": "17O", "quadrupole_coupling_size_MHz": 7.37, "highest_NQR_line_MHz": 2.04}, "O7": {"Vzz_1e21_V_per_m2": 9.42, "asymmetry": 0.46, "isotope": "17O", "quadrupole_coupling_size_MHz": 5.83, "highest_NQR_line_MHz": 1.68}, "O8": {"Vzz_1e21_V_per_m2": 9.78, "asymmetry": 0.29, "isotope": "17O", "quadrupole_coupling_size_MHz": 6.05, "highest_NQR_line_MHz": 1.79}, "O9": {"Vzz_1e21_V_per_m2": 10.7, "asymmetry": 0.27, "isotope": "17O", "quadrupole_coupling_size_MHz": 6.63, "highest_NQR_line_MHz": 1.96}, "O10": {"Vzz_1e21_V_per_m2": 10.9, "asymmetry": 0.28, "isotope": "17O", "quadrupole_coupling_size_MHz": 6.76, "highest_NQR_line_MHz": 2.0}, "O11": {"Vzz_1e21_V_per_m2": 9.87, "asymmetry": 0.38, "isotope": "17O", "quadrupole_coupling_size_MHz": 6.11, "highest_NQR_line_MHz": 1.78}, "O12": {"Vzz_1e21_V_per_m2": 9.58, "asymmetry": 0.52, "isotope": "17O", "quadrupole_coupling_size_MHz": 5.93, "highest_NQR_line_MHz": 1.7}, "O13": {"Vzz_1e21_V_per_m2": 12.1, "asymmetry": 0.77, "isotope": "17O", "quadrupole_coupling_size_MHz": 7.48, "highest_NQR_line_MHz": 2.05}, "O14": {"Vzz_1e21_V_per_m2": 8.58, "asymmetry": 0.19, "isotope": "17O", "quadrupole_coupling_size_MHz": 5.31, "highest_NQR_line_MHz": 1.58}, "O15": {"Vzz_1e21_V_per_m2": 8.21, "asymmetry": 0.02, "isotope": "17O", "quadrupole_coupling_size_MHz": 5.08, "highest_NQR_line_MHz": 1.52}, "O16": {"Vzz_1e21_V_per_m2": 10.6, "asymmetry": 0.25, "isotope": "17O", "quadrupole_coupling_size_MHz": 6.58, "highest_NQR_line_MHz": 1.95}}}, "ground_state": {"method": "r²SCAN+U", "program": "dft", "energy_above_hull_meV_per_atom": 43, "magnetic_order": "ferromagnetic", "kind_of_order_is_decided_in_this_method": false}, "notes_on_the_results": {"notes": ["Where the asymmetry is near 1, Vzz's sign and axis say little.", "The remaining notes are on the crystal's structure and ground state.", "Started from a learned potential's guess instead, DFT relaxes the crystal into another form, with space group P1 and 10.11 Å³ per atom, which is 6 meV per atom lower, and which the energy above the hull doesn't count.", "The magnetic order is undecided, since the lowest states are too close to rank with confidence.", "The electrons with a U may settle in several states, and this is the lowest that a search found in this cell."]}, "run_times": {"this_property": ["r²SCAN+U single point with electric field gradients (29 atoms, 160 k-points, spin-polarised): 2.6 min on 16 vCPUs (Intel Xeon)."]}}